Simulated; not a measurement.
{"formula": "Y2Sc2BiSb", "space_group": "I4mm", "property": "electric field gradients and quadrupole couplings", "method": {"name": "r²SCAN+rVV10", "program": "dft", "known_error": "In our tests on 74 crystals, none a known magnet or with a U, 83 quadrupole couplings lay typically 10% from the measured ones, but small ones can be far off, and in four salts with nearly degenerate d orbitals Fe's Mössbauer splittings were mostly 1.6 to 3 times too large."}, "notes": ["The gradients are for atoms at rest. Vzz is the tensor's principal value of largest size. A coupling is the size of eQVzz/h, for the isotope's tabulated quadrupole moment Q (Stone, IAEA, INDC(NDS)-0833, 2021, and for Bi arXiv:2503.19488). A site's number counts its element's sites in the structure's order. The gradients are calculated with harder PAW data than usual, which can change the gradients at elements other than Bi by about a tenth.", "Spin–orbit coupling is left out, which can move the gradients at and beside Bi and Sb. In our tests it moved some heavy elements' by next to nothing, and Bi's in Bi₂Se₃ by over half.", "The gradients are those of the magnetic state, whose order, uneven filling of the orbitals or slight distortion can give a site a gradient or an asymmetry that the structure's symmetry forbids. Where it makes a site's atoms differ, the largest is given. An NQR line leaves out the hyperfine field of that order, which would split it.", "The remaining notes are on the crystal's structure and ground state.", "r²SCAN+rVV10 can give a metal moments that are too large, or that the real one lacks, and can choose the wrong order."], "caution": "Some of these results are doubtful; see the notes after them.", "structure": {"cell": {"a": 4.365, "c": 16.538}, "sites": [["Y", "2a", 0, 0, 0], ["Y", "2a", 0, 0, 0.3532], ["Sc", "4b", 0, 0.5, 0.1725], ["Bi", "2a", 0, 0, 0.8064], ["Sb", "2a", 0, 0, 0.5435]], "relaxed_in": "r²SCAN+rVV10", "starting_structure": "a calculated one from the Open Quantum Materials Database"}, "values": {"sites": {"Y1": {"Vzz_1e21_V_per_m2": -3.17, "asymmetry": 0.0}, "Y2": {"Vzz_1e21_V_per_m2": -3.69, "asymmetry": 0.0}, "Sc": {"Vzz_1e21_V_per_m2": -2.55, "asymmetry": 0.06, "isotope": "45Sc", "quadrupole_coupling_size_MHz": 13.5, "highest_NQR_line_MHz": 2.9}, "Bi": {"Vzz_1e21_V_per_m2": 6.78, "asymmetry": 0.0, "Vzz_axis": "along c (towards a neighbouring Y)", "isotope": "209Bi", "quadrupole_coupling_size_MHz": 69.2, "highest_NQR_line_MHz": 11.5}, "Sb": {"Vzz_1e21_V_per_m2": 1.23, "asymmetry": 0.0, "isotope": "121Sb", "quadrupole_coupling_size_MHz": 16.1, "highest_NQR_line_MHz": 4.83}}}, "ground_state": {"method": "r²SCAN+rVV10", "program": "dft", "energy_above_hull_meV_per_atom": 22, "magnetic_order": "ferromagnetic"}, "notes_on_the_results": {"notes": ["By Löwdin's projections, Bi's p orbital along the axis of Vzz holds 1.33 electrons, and the two across it 1.32 each on average. These counts move charge from anions to cations, so they compare only between sites with like neighbours, and to about 0.03 electron. In our tests an imbalance of under 0.2 electron followed the gradient poorly.", "At Y1, Y2, Sc and Sb, a coarser mesh of k-points may change the gradient by up to a quarter, or by 0.04 × 10²¹ V/m² where it is small."]}, "run_times": {"this_property": ["r²SCAN+rVV10 single point with electric field gradients, 2 runs (6 atoms, spin-polarised, 800 eV cutoff): 1.9 min (1,125 k-points) and 4.3 min (2,700 k-points) on 16 vCPUs (AMD EPYC).", "r²SCAN+rVV10 single point (6 atoms, 512 k-points, spin-polarised): 1.7 min on 4 vCPUs (AMD EPYC).", "Together these used 1.8 vCPU-hours."]}}